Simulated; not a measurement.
{"formula": "Ca2Ga7Al", "space_group": "P-4m2", "property": "optical response and colour of a metal", "method": {"name": "r²SCAN", "program": "dft", "known_error": "In our tests on 21 metals, its reflectance near 633 nm missed the measured one by 4 percentage points in the median, but by 19 to 28 in copper, TiN and AuAl₂, and in an earlier test by 38 in VN."}, "notes": ["The spectrum is that of independent particles, without local fields or spin–orbit coupling. The free electrons' damping isn't calculated, but taken as 0.1 eV. The transitions between bands are smeared by 0.1 eV, and their lifetimes, which would smooth peaks and dips, are left out.", "A reflectance is a flat surface's at normal incidence, and the colour is that of its mirror reflection in daylight. They and ε are means over polarisations. The film is free-standing and has that mean ε, and the sunlight is AM1.5G. The sphere is far smaller than the wavelength, and a value for a range is a mean over photon energy.", "The lowest plasmon is taken as the first energy at which ε₁ rises through zero with an ε₂ under 2, or under 5 if that zero is sharp. The strongest peak of energy loss can lie far higher. Over 8 eV ε₁ often grazes zero, so the plasmon can be many eV wide, and another zero could have counted. Its energy hasn't been tested against measurement."], "structure": {"cell": {"a": 4.306, "c": 10.691}, "sites": [["Ca", "2g", 0, 0.5, 0.2458], ["Ga", "1a", 0, 0, 0], ["Ga", "1b", 0.5, 0.5, 0], ["Ga", "1c", 0.5, 0.5, 0.5], ["Ga", "2g", 0, 0.5, 0.637], ["Ga", "2g", 0, 0.5, 0.8658], ["Al", "1d", 0, 0, 0.5]], "relaxed_in": "r²SCAN", "starting_structure": "a calculated one from the Alexandria database"}, "values": {"unscreened_plasma_energy_of_free_electrons_eV": 4.75, "least_unscreened_plasma_energy_over_polarisations_eV": 2.62, "polarisation_of_plasmon_and_onset": "across c", "lowest_plasmon_eV": 13.44, "interband_onset_eV": null, "reflectance_percent": {"450 nm": 65, "550 nm": 60, "633 nm": 59, "650 nm": 59}, "permittivity_at_633_nm": {"ε1": 7.1, "ε2": 34}, "interband_ε2": {"0.5 eV": 37, "0.75 eV": 17, "1 eV": 16, "1.25 eV": 17, "1.5 eV": 22, "2 eV": 34, "3 eV": 22, "5 eV": 5.4}, "colour_CIELAB": {"L*": 82, "a*": 1, "b*": -3, "C*": 3}, "sunlight_absorbed_by_an_opaque_piece_percent": 39, "daylight_through_a_10_nm_film_percent": 13, "width_of_hyperbolic_range_eV": 0.25, "absorption_of_a_small_sphere_in_water_um2_per_um3": {"400 to 700 nm": 8.9, "700 to 1350 nm": 4.5}, "mean_interband_ε2_from_800_to_2500_nm": 19}, "ground_state": {"method": "r²SCAN", "program": "dft", "energy_above_hull_meV_per_atom": 6, "magnetic_order": "none"}, "notes_on_the_results": {"notes": ["The free electrons' plasma energy is 4.75 eV (5.5 across c and 2.6 along c). The plasmon is given for light polarised across c, where the crystal conducts best. That polarisation's ε₁ first rises through zero at 1.48 eV, but with an ε₂ of 20 that is too damped to count as a plasmon. The lowest zero that is sharp, or has little loss, is the plasmon at 13.44 eV.", "Up to 8 eV, the mean ε₂ of the transitions between bands has a local peak of 34 at 2.0 eV. For light polarised across c, the ε₂ of the transitions between bands is already over 1 at 0.3 eV, the lowest energy that is looked at, so no onset is given. A clear window, in which it stays under 1 just above the plasmon, is looked for only where the plasmon lies under 5 eV.", "At 633 nm, depending on the polarisation, it reflects 58% across c and 62% along c, a contrast of 3 points by the unrounded values.", "The absorption of a small sphere of it in water has no strong, clear peak between 0.5 and 5 eV, but rises to 68 μm² per μm³ by 5 eV. The sphere's plasmon needs ε₁ near −3.5 and a small ε₂.", "From 0.72 eV to 0.97 eV the crystal is hyperbolic: ε₁ is negative for one polarisation and positive for another, and in both larger in size than ε₂. The loss matters least at 0.85 eV, where ε is −38 + 24i across c and 18 + 11i along c. Its lower end is set by the positive ε₁, and just beyond it ε is 12 + 12i along c. Its upper end is set by the negative ε₁, and just beyond it ε is −22 + 23i across c."]}, "run_times": {"this_property": ["r²SCAN single point with independent-particle optics (10 atoms, 294 k-points, 147-point k-mesh for the optics, 127 bands, k·p interpolation between the k-points): 82 s on 4 vCPUs (AMD EPYC)."]}}